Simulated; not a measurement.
{"formula": "Ni2Mo3O8", "space_group": "Cmc2_1", "property": "relaxed structure and ground state", "method": {"name": "vdW-DF-cx", "program": "VASP 6.6.1", "in_general": "The crystal is relaxed with density functional theory in VASP, a plane-wave PAW code, using vdW-DF-cx, a nonlocal van der Waals functional, with spin. DFT starts from a learned potential's guess (PET-MAD or PET-OMat) where that lies near the starting structure, and from the starting structure too where the guess goes far. A few collinear magnetic orders are tried wherever a moment survives, and the relaxation keeps the starting symmetry unless such an order lowers it. All this is at 0 K, for perfectly ordered crystals, without zero-point energy, spin–orbit coupling or a Hubbard U. VASP gives the energies, forces and stresses, and our own optimiser moves the atoms and the cell, with the stress corrected for the finite cutoff.", "caveats": ["This functional's exchange is a GGA's, which makes a magnetic insulator's gap far too narrow, or closes it. In our test rev-vdW-DF2 gave NiCl₂ 1.0 eV, where HSE06 gave 4.2."]}, "notes": ["This functional's exchange is a GGA's, which makes a magnetic insulator's gap far too narrow, or closes it. In our test rev-vdW-DF2 gave NiCl₂ 1.0 eV, where HSE06 gave 4.2."], "structure": {"cell": {"a": 5.711, "b": 9.962, "c": 9.764}, "sites": [["Ni", "4a", 0, 0.1578, 0], ["Ni", "4a", 0, 0.1669, 0.4381], ["Mo", "4a", 0, 0.3606, 0.7001], ["Mo", "8b", 0.2196, 0.4198, 0.2015], ["O", "4a", 0, 0.0185, 0.583], ["O", "4a", 0, 0.1769, 0.8045], ["O", "4a", 0, 0.3246, 0.32], ["O", "4a", 0, 0.4932, 0.0575], ["O", "8b", 0.2353, 0.2502, 0.5811], ["O", "8b", 0.2437, 0.0793, 0.3179]], "relaxed_in": "vdW-DF-cx", "starting_structure": "a calculated one from the Materials Cloud three-dimensional crystals database, as copied in the data set Massive Atomic Diversity", "before_relaxation": {"space_group": "P6_3mc", "cell": {"a": 5.716, "c": 9.748}, "sites": [["Ni", "2b", "1/3", "2/3", 0], ["Ni", "2b", "1/3", "2/3", 0.4347], ["Mo", "6c", 0.1466, 0.8534, 0.6994], ["O", "2a", 0, 0, 0.0565], ["O", "2b", "1/3", "2/3", 0.8033], ["O", "6c", 0.1706, 0.8294, 0.3167], ["O", "6c", 0.4892, 0.5108, 0.58]]}}, "values": {"volume_Å3_per_atom": 10.68, "density_g_per_cm3": 6.38, "formation_energy_eV_per_atom": -1.622, "band_gap_eV": 0.23, "least_direct_gap_eV": 0.31, "magnetic_order": "antiferromagnetic", "net_spin_moment_μB_per_formula_unit": 0.0, "largest_atomic_spin_moment_μB": 1.44}, "notes_on_the_results": {"notes": ["Relaxed Ni₂Mo₃O₈: space group Cmc2_1, 26 atoms in the primitive cell, 10.68 Å³ per atom, 6.38 g/cm³", "The crystal began in space group P6_3mc with 26 atoms in the primitive cell, and lost some of that symmetry.", "Neighbours: Ni1 has 4 O (1 at 1.92, 1 at 1.93 and 2 at 1.94 Å) [NiO₄ tetrahedron, angles 103 to 120°]. Ni2 has 6 O at 1.95 to 2.11 Å [NiO₆ octahedron, angles 79 to 97°]. Mo1 and Mo2 have 6 O at 1.95 to 2.12 Å and 2 Mo at 2.51 to 2.52 Å [MoO₆ octahedron, angles 79 to 101°]. O1 and O5 have 2 Ni at 1.93 to 2.11 Å and 2 Mo at 2.07 to 2.09 Å. O2 has 1 Ni at 1.92 Å and 3 Mo (1 at 2.09 and 2 at 2.12 Å). O3 and O6 have 1 Ni at 1.95 to 2.02 Å and 2 Mo at 1.95 to 1.97 Å. O4 has 3 Mo at 2.02 Å. The shortest Ni–Mo distance is 3.15 Å and Ni–Ni 3.29 Å.", "DFT ends in this structure from the starting structure.", "Formation energy: −1.622 eV per atom, from ferromagnetic fcc Ni (space group Fm-3m), bcc Mo (space group Im-3m) and O₂ molecules.", "Magnetism: antiferromagnetic, with no net moment. Spins are opposed in all of the Ni1–Ni2 pairs at 3.29 Å and in none at 3.40 Å. The spins form (010) layers 1.8 to 3.2 Å apart, two up and two down. In the usual hexagonal axes of the undistorted crystal, they are (100) layers. The moments within atomic spheres, whose radii are about 0.4 of each atom's shortest bond and so grow with it, are Ni1 ±1.38, Ni2 ±1.44, O2 ±0.05, O6 ±0.05, O3 ±0.06, O5 ±0.13 μB.", "This is the lowest state found from 12 collinear starts. On the structure relaxed from parallel spins, rougher runs with fewer k-points give the states these energies in meV per Ni, by the share of Ni–Ni pairs that are opposed: parallel, 0; this order (1/3 at 3.36 Å and none at 4.31 Å), +2.8; 1/3 at 3.36 Å and all at 4.31 Å, +5.3; all at 3.36 Å and all at 4.31 Å, +5.9. With each relaxed and with the full k-points, this state lies 10.5 meV per Ni below parallel spins. The list leaves out further states, from +8.4 up.", "This order ends lower than in the list, after a relaxation that shifts atoms by up to 0.10 Å.", "Band gap (vdW-DF-cx): 0.23 eV, indirect. The least direct gap is 0.31 eV. That is in the zone of the magnetic cell, which is twice as large as the crystal's primitive cell and folds its bands."]}, "run_times": {"this_calculation": ["The learned potential PET-OMat, first guess at the structure, which DFT may not use (26 atoms): 15 s on 4 vCPUs (AMD EPYC).", "VASP, vdW-DF-cx single point, 43 runs: from 2.1 min (26 atoms, 75 k-points, light settings) to 42 min (52 atoms, 96 k-points, spin-polarised) on 32 vCPUs, summing to 7.7 h.", "The learned potential PET-OMat, finite-difference Hessian to precondition DFT's relaxation, 15 runs: from 7 s (26 atoms) to 18 s (52 atoms) on 4 vCPUs, summing to 3.1 min.", "VASP, vdW-DF-cx relaxation, 15 runs: from 12 min (26 atoms, 108 k-points, 3 steps) to 2.7 h (26 atoms, 100 k-points, spin-polarised, 18 steps) on 32 vCPUs (AMD EPYC), summing to 14 h.", "VASP, vdW-DF-cx single point with band energies (52 atoms, 96 k-points, bands at 95 k-points, spin-polarised): 3.6 h on 32 vCPUs (AMD EPYC).", "Together these used 803 vCPU-hours."]}}